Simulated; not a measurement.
{"formula": "NaY3SiS7", "space_group": "P6_3", "property": "band gap under pressure", "method": {"name": "r²SCAN, from cells of slightly less and more volume with the shape and atoms relaxed, at 0 K", "program": "dft", "known_error": "In our tests of r²SCAN on nine mostly stiff crystals without moments, the gap's dE/d ln V was on average 1.0 eV from the measured one and its dE/dP 7 meV per GPa, though a soft crystal's error per GPa can be many times that."}, "notes": ["The remaining notes are on the crystal's structure and ground state.", "The gap in r²SCAN is typically 20 to 30% too narrow, by our tests."], "values": {"gap_slope_with_pressure_meV_per_GPa": -49.9, "gap_slope_with_log_volume_eV": 3.36, "least_direct_gap_slope_with_log_volume_eV": 2.87, "hydrostatic_bulk_modulus_GPa": 67.2}, "structure": {"cell": {"a": 9.945, "c": 5.742}, "sites": [["Na", "2a", 0, 0, 0], ["Y", "6c", 0.1315, 0.3623, 0.2849], ["Si", "2b", "1/3", "2/3", 0.8727], ["S", "2b", "1/3", "2/3", 0.5055], ["S", "6c", 0.0971, 0.2612, 0.7472], ["S", "6c", 0.1087, 0.5853, 0.0223]], "relaxed_in": "r²SCAN", "starting_structure": "a measured one from the Crystallography Open Database"}, "ground_state": {"method": "r²SCAN", "program": "dft", "energy_above_hull_meV_per_atom": 60, "band_gap_eV": 2.59, "magnetic_order": "none"}, "notes_on_the_results": {"notes": ["With 2% less and more volume (steps of 0.02 in ln V), and the shape and atoms relaxed, the pressure changes by +1.43 and −1.26 GPa, which is a bulk modulus of 67.2 GPa. Each 1% of volume changes a by 0.25% and c by 0.50%.", "The r²SCAN gap changes by −64 meV when squeezed and by +70 meV when stretched, so dE/d ln V is 3.36 eV and dE/dP is −49.9 meV per GPa.", "The least direct gap changes by −55 meV when squeezed and by +60 meV when stretched, so its dE/d ln V is 2.87 eV and its dE/dP is −42.7 meV per GPa."]}, "run_times": {"this_property": ["r²SCAN relaxation in a fixed cell, 7 runs (24 atoms, 112 k-points): from 16 s (1 step) to 53 s (6 steps) on 16 vCPUs (AMD EPYC), summing to 4.3 min.", "r²SCAN single point with band energies, 3 runs (24 atoms, 36 k-points, bands at 35 k-points): 16 to 20 s each on 16 vCPUs (AMD EPYC), summing to 55 s.", "Together these used 84 vCPU-minutes."]}}